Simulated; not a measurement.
{"formula": "PrCuAl3", "space_group": "I4mm", "property": "surface energy and work function", "of": {"face": "(1 0 1)", "terminations": ["half a plane of Pr, with Al at 0.99 Å and Cu at 1.44 Å beneath it as cut", "half a plane of Pr, with Al at 0.98 Å and Al at 1.61 Å beneath it as cut"]}, "method": {"name": "r²SCAN on a slab", "program": "our DFT code", "known_error": "In our r²SCAN tests, work functions were 0.2 eV too low on average and up to 0.7 (37 faces of 16 crystals), and five elements' mean surface energies within 21% of measurement; compounds' are untested."}, "notes": ["The surface stress is rough: in our test on one face of a metal, it went from 0.8 to 1.9 N/m with the mesh and the thickness.", "The cut leaves half of one plane on each side, and a face that ends in a whole plane can have very different values.", "The cut breaks 24.8 Pr–Al (3.16 to 3.40 Å), 12.4 Al–Al (2.70 to 3.00 Å), 8.3 Pr–Cu (3.32 Å) and 4.1 Cu–Al (2.45 Å) bonds per nm², for the two new faces together.", "The slab's two sides differ, so its energy and stress are their means, and any pair of numbers is in the order of the terminations.", "The slab is bare and stoichiometric. A learned potential (PET-OMat) chose its cut and starting positions, from which r²SCAN relaxed it, with its middle held. A reconstruction may have been missed, and no other thickness was tried.", "The remaining notes are on the crystal's structure and ground state.", "Pr is calculated as trivalent, with its 4f electrons held in the core, so their moment and levels are left out. Its PAW file is pslibrary's, regenerated with an added f projector that was set by agreement with VASP."], "structure": {"cell": {"a": 4.244, "c": 10.603}, "sites": [["Pr", "2a", 0, 0, 0], ["Cu", "2a", 0, 0, 0.3665], ["Al", "2a", 0, 0, 0.5926], ["Al", "4b", 0, 0.5, 0.2507]], "relaxed_in": "r²SCAN", "starting_structure": "a calculated one from the Materials Project", "slab": {"atoms": 40, "thickness_A": 15.8, "surface_cell": {"a": 4.24, "b": 11.42, "gamma": 90.0}}}, "values": {"mean_surface_energy_J_per_m2": 1.55, "work_function_eV": [3.25, 3.17], "mean_tensile_surface_stress_averaged_over_directions_N_per_m": 0.9, "outer_atoms_move_out_from_slab_middle_A": [{"Pr": -0.16}, {"Pr": -0.21}]}, "ground_state": {"method": "r²SCAN", "program": "our DFT code", "energy_above_hull_meV_per_atom": 0, "magnetic_order_without_4f_moments": "none"}, "notes_on_the_results": {"notes": ["Another cut of this face gives 1.62 J/m², as the mean of its two sides."]}, "run_times": {"this_property": ["The learned potential PET-OMat, first guess at the structure, which DFT may not use (5 atoms): 8 s on 4 vCPUs (AMD EPYC).", "The learned potential PET-OMat, screening and relaxations of candidate slabs, 3 runs (at most 112 atoms): from 28 s (1 face) to 2.4 min (12 faces) on 16 vCPUs, summing to 3.4 min.", "Our DFT code, r²SCAN relaxation in a fixed cell, 4 runs (cell with vacuum): from 14 s (15 atoms, 81 k-points, 5 steps) to 77 s (40 atoms, 36 k-points, 4 steps) on 16 vCPUs (AMD EPYC), summing to 2.6 min.", "Our DFT code, r²SCAN single point, 4 runs: from 23 s (10 atoms, 1,105 k-points) to 64 s (40 atoms, 65 k-points, cell with vacuum) on 16 vCPUs, summing to 2.7 min.", "Our DFT code, r²SCAN single point, 4 runs: from 15 s (5 atoms, 13×13×13 k-mesh) to 61 s (5 atoms, 2,025 k-points) on 4 vCPUs (AMD EPYC), summing to 2.6 min.", "Together these used 2.5 vCPU-hours.", "These runs were for 4 cuts of its faces together."]}}